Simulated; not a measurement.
{"formula": "La2Fe5B4", "space_group": "Fmmm", "property": "magnetic ground state among collinear orders", "method": {"name": "r²SCAN", "program": "dft", "known_error": "On metals of V to Ni other than oxides and halides in our tests, it told rightly whether a magnet has a net moment or is an antiferromagnet in 82 of 96, made strong magnets' net moments 14% too large on average, and gave moments to 13 of 22 that have no magnetic order. Its competing phases and elements may have used any of our builds. Put on one zero, their energies agreed within 0.13 meV per atom in nine of ten, but about one magnetic run in fifty ended in another state."}, "notes": ["The moments are spins alone, and a site's is that within a sphere whose radius is about 0.4 of its atom's shortest bond.", "A label such as Fe1 counts that element's sites, in the structure's order.", "The polarisation is averaged over about 0.1 eV.", "Moments that are too large can reverse the polarisation's sign, as they do in iron.", "r²SCAN puts the magnetic metals Cr, Fe and Co too low in energy beside many of their compounds, so one that has been made can seem unstable, most of all where that element is among its competing phases.", "In our tests r²SCAN made most magnetic metals' net moments too large, a few by over half. A weak moment can be several times too large, and even a large one may not be real."], "caution": "Some of these results are doubtful; see the notes after them.", "values": {"magnetic_order": "ferrimagnetic", "kind_of_order_is_decided_in_this_method": true, "net_moment_μB_per_formula_unit": 5.11, "magnetisation_T": 0.42, "site_moments_μB": {"La": -0.06, "Fe1": 2.44, "Fe2": 2.29, "Fe3": -0.77}, "spin_polarisation_at_fermi_level_percent": 9, "list_of_orders": [{"order": "parallel spins on Fe1 and Fe2 with Fe3 opposed", "energy_meV_per_magnetic_atom": 0}, {"order": "spins opposed in none of the Fe2–Fe2 pairs at 2.62 Å, half of the Fe2–Fe3 pairs at 2.74 Å and none of the Fe1–Fe2 pairs at 2.79 Å", "energy_meV_per_magnetic_atom": 13.8}, {"order": "spins opposed in none of the Fe2–Fe2 pairs at 2.62 Å, all of the Fe2–Fe3 pairs at 2.74 Å and half of the Fe1–Fe2 pairs at 2.79 Å", "energy_meV_per_magnetic_atom": 37}, {"order": "spins opposed in all of the Fe2–Fe2 pairs at 2.62 Å, half of the Fe2–Fe3 pairs at 2.74 Å and half of the Fe1–Fe2 pairs at 2.79 Å", "energy_meV_per_magnetic_atom": 51}]}, "structure": {"cell": {"a": 5.248, "b": 9.832, "c": 10.959}, "sites": [["La", "8i", 0, 0, 0.3498], ["Fe", "4a", 0, 0, 0], ["Fe", "8e", 0.25, 0.25, 0], ["Fe", "8f", 0.25, 0.25, 0.25], ["B", "16m", 0, 0.1664, 0.1319]], "relaxed_in": "r²SCAN", "starting_structure": "a calculated one from the Alexandria database"}, "ground_state": {"method": "r²SCAN", "program": "dft", "energy_above_hull_meV_per_atom": 104}, "notes_on_the_results": {"notes": ["By their coarse meshes of k-points, the list's energies can be several meV off.", "Another structure of this formula, one built by analogy with a form of La₂Ni₅B₄, in space group C2/m, lies 6 meV per atom below the crystal.", "Spins are parallel out to 2.62 Å, and opposed in all of the Fe2–Fe3 pairs at 2.74 Å and in none of the Fe1–Fe2 pairs at 2.79 Å.", "This is the lowest state found from 19 collinear starts. The list's distances and energies, per Fe, are from rougher runs with fewer k-points, on the structure relaxed from parallel spins. With the two compared states relaxed and with the full k-points, the best other state whose large spins aren't parallel lies 11.8 meV per Fe higher. The list leaves out further states, from +39 up."]}}